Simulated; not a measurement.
{"formula": "Zr2(PO4)2(SO4)", "space_group": "Cc", "property": "elastic stiffness", "method": {"name": "r²SCAN, from the stresses under strains of about 1% with the atoms relaxed, at 0 K", "program": "dft", "known_error": "In our tests of r²SCAN on semiconductors and insulators without moments, the bulk modulus was typically 6% from the measured one (167 crystals), and the shear modulus 4%, mostly too high (57)."}, "notes": ["The constants are the independent ones, in Voigt's notation, with x along a and y in the plane of a and b.", "The first three moduli are a polycrystal's, as Hill's means of Reuss's and Voigt's bounds, and they give the sound speeds and the Debye temperature. The hydrostatic bulk modulus is a single crystal's, in the limit of zero pressure. The minimum conductivity is Cahill's estimate of what vibrations alone would carry in the same solid fully disordered, at high temperature, and isn't the crystal's.", "An elastically stable crystal can still have unstable vibrations.", "The remaining notes are on the crystal's structure and ground state.", "The gap in r²SCAN is typically 20 to 30% too narrow, by our tests."], "caution": "Some of these results are doubtful; see the notes after them.", "structure": {"cell": {"a": 15.466, "b": 8.898, "c": 9.216, "beta": 124.3}, "sites": [["Zr", "4a", 0, 0.2393, 0], ["Zr", "4a", 0.2169, 0.2518, 0.6483], ["P", "4a", 0.1085, 0.033, 0.8243], ["P", "4a", 0.2477, 0.3913, 0.3254], ["S", "4a", 0.4648, 0.1057, 0.8234], ["O", "4a", 0.0387, 0.1336, 0.853], ["O", "4a", 0.0355, 0.0635, 0.1614], ["O", "4a", 0.0579, 0.3274, 0.4793], ["O", "4a", 0.1487, 0.3231, 0.1654], ["O", "4a", 0.1763, 0.0676, 0.4838], ["O", "4a", 0.1766, 0.1316, 0.7917], ["O", "4a", 0.248, 0.3662, 0.4901], ["O", "4a", 0.2494, 0.4394, 0.7962], ["O", "4a", 0.3449, 0.3175, 0.3511], ["O", "4a", 0.3729, 0.1762, 0.8057], ["O", "4a", 0.4616, 0.0566, 0.348], ["O", "4a", 0.4633, 0.1311, 0.6653]], "relaxed_in": "r²SCAN", "starting_structure": "a calculated one from the Materials Project"}, "values": {"bulk_modulus_GPa": 75.5, "shear_modulus_GPa": 32.3, "young_modulus_GPa": 84.8, "poisson_ratio": 0.31, "elastically_stable": true, "elastic_constants_GPa": {"C11": 163, "C12": 86.2, "C13": 65.8, "C22": 163, "C23": 65.5, "C33": 61.9, "C44": 42.5, "C55": 45.5, "C66": 41.6, "C15": -1.2, "C25": -14.6, "C35": -9.5, "C46": -11.9}, "density_g_per_cm3": 2.97, "hydrostatic_bulk_modulus_GPa": 59.5, "bulk_modulus_bounds_GPa": [59.5, 91.5], "shear_modulus_bounds_GPa": [27.2, 37.3], "universal_anisotropy_index": 2.4, "bulk_over_shear_modulus": 2.34, "young_moduli_along_x_y_z_GPa": [88.3, 90.1, 26.7], "linear_compressibilities_along_x_y_z_per_TPa": [-0.98, -0.27, 18.0], "longitudinal_sound_speed_km_per_s": 6.32, "transverse_sound_speed_km_per_s": 3.3, "mean_sound_speed_km_per_s": 3.69, "debye_temperature_K": 441, "minimum_lattice_thermal_conductivity_W_per_m_K": 1.2}, "ground_state": {"method": "r²SCAN", "program": "dft", "energy_above_hull_meV_per_atom": 0, "magnetic_order": "none"}, "notes_on_the_results": {"notes": ["The crystal is so anisotropic that its polycrystal's moduli are only a rough guide."]}, "run_times": {"this_property": ["r²SCAN relaxation in a fixed cell for the elastic constants, 9 runs (34 atoms, 48 k-points): from 42 s (6 steps) to 2.6 min (12 steps) on 16 vCPUs (AMD EPYC), summing to 12 min."]}}